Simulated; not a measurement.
{"fragment": "Al(C2H5)3", "formula": "AlC6H15", "covered_by": "Al*, 12 in the cell, or 12.8 a nm²", "face": "NiAl(110)", "about": "Part of a network of reactions for the thermal atomic layer deposition of NiAl on itself. The slab was cut from the crystal at rev-vdW-DF2's lattice (a = 2.881 Å), and is 6.2 Å thick, with its lowest 50% of atoms held and Al and Ni outermost. In rev-vdW-DF2 it had the lowest surface energy of 8 endings of 5 low-index faces that aren't polar, each in its smallest cell, at chemical potentials midway between those of the film's equilibria with its two neighbouring solids. In rev-vdW-DF2's tests of this slab with Cl, CO and an adatom, a finer k-mesh than the energies' moved an energy of adsorption by up to 0.02 eV (1.2%), a wider cell (where the site was the same) by 0.01 eV (1.1%), and more held layers by 0.04 eV (2.9%), where the percentages are of those energies' mean size.", "method": "Plane-wave PAW DFT in our DFT code. rev-vdW-DF2 made the structures and vibrations, from starts that learned potentials proposed, and r²SCAN+rVV10, optB88-vdW and RPBE are single points on those structures. optB88-vdW is close kin to rev-vdW-DF2, so their agreement shows little. RPBE has no dispersion, so it binds large fragments too weakly, to the slab and to each other. A star marks what is adsorbed. Energies are electronic, with no zero-point energy unless they say so. PET-MAD ran with D3 dispersion. The slab is Al32Ni32, with its lowest 32 atoms held, in a cell of 0.94 nm² by 27.5 Å, with a dipole correction. Its k-mesh is 2×2 shifted for structures and 3×3 for energies, which are extrapolated from a Gaussian smearing of 0.2 eV. Each energy had a search for lower electronic states. rev-vdW-DF2's also tested for a magnet, and the other methods have spin only where it found one. In a bond or a structure the slab's atoms are marked (s) and the layer's (l), and z is from the slab's highest atom under the layer alone. Atoms count as bonded within 1.22 times the sum of their covalent radii plus 0.1 Å, and hollows of different stacking aren't told apart. Wavenumbers are with the slab held still, so by the reduced mass the stretch of a bond to one of its atoms is too low, by up to about half where that atom is much the lighter. The layer is held still too, so the stretch of a heavy atom's bond to one of its light atoms can be several times too low. The layer serves as the surface. Its atoms stay near their places in the lowest arrangement found in which all touch the slab, and none of the slab's moves by over about 1.8 Å. Each energy is taken against that layer alone. Whatever the equation names is added to the whole layer. Whether such a layer would form, or last at a process's temperature, isn't tested here.", "the_layer_alone_in_rev-vdW-DF2": {"copies_by_their_bonds": {"Al to 2 Al and 2 Ni": 8, "Al to 2 Al": 4}, "contacts_of_bonding_length_between_copies": {"Al–Al": 24}}, "known_errors": ["Against 9 binding energies of H, O and small molecules on Ru, Rh and Ir, derived from measurements, the mean absolute error was 0.33 eV (29% of the mean size) in rev-vdW-DF2, 0.49 (43%) in r²SCAN+rVV10, 0.33 (29%) in optB88-vdW and 0.29 (25%) in RPBE. In rev-vdW-DF2, all of them were too strong. RPBE's error is mostly that of NH₃ and two alkanes, which it binds too weakly or not at all. In rev-vdW-DF2, 7 differences between them of over 0.2 eV (0.61 on average) were 25% off, and 100% had the right sign. So rev-vdW-DF2 missed our pass mark (0.2 eV and 25%, with differences under 50% off and 85% right in sign). Trends between faces are barely tested. No measured case had a halogen, a precursor or a large ligand, or was on Mo or a compound.", "In all 26 whole reactions that were checked against tabulated enthalpies (of metal halides, carbonyls and RuO₄), all four methods put the way from the gaseous precursor to the film too far uphill, by a mean 1.6 to 1.9 eV a molecule (47% to 57% of the mean size). Their spread doesn't show this error, and how it's shared among the steps is unknown.", "That check is of clean faces. Among spectators only two values were checked, water's binding among O on Ru and CO's barrier to burning among O on Rh (with 0.44 of a layer, against the measured 0.5), and the mean absolute error was 0.18 eV (20% of the mean size) in rev-vdW-DF2, 0.33 (37%) in r²SCAN+rVV10, 0.18 (21%) in optB88-vdW and 0.27 (30%) in RPBE. These are too few for a pass.", "A lower arrangement may exist. A fragment that is no step's reactant has seldom had such a start.", "Of 161 random states and tops on covered faces, a search twice as long from another seed found one lower by over 0.1 eV for 29 (18%), by 1.12 eV at most, and only a higher one for 25. It found one for 1 of the 2 that had none.", "In 14 random cases with no spin in the narrower cells, VASP's r²SCAN+rVV10 gave the saddles' heights over their two ends within 0.008 eV of this program's on average (1.0% of their mean size), and 0.04 eV at worst."], "search": "The learned potential PET-MAD relaxed 112 starts, and then 96 changes to the lowest. The starts brought the free molecule down onto the layer, and as that could bond its centre to the surface, 72 more were docked. Another learned potential relaxed the lowest again, with more starts. DFT relaxed 5 of the proposed structures.", "reaction": "Al(C2H5)3(g) → Al(C2H5)3*", "its_energy_eV": {"covered": {"rev-vdW-DF2": -1.32, "r²SCAN+rVV10": -1.39, "optB88-vdW": -1.41, "RPBE": -0.27, "range": "1.14 eV, 104% of their mean size (0.09 eV without RPBE)", "signs": "agree"}, "clean": {"rev-vdW-DF2": -1.2, "r²SCAN+rVV10": -1.37, "optB88-vdW": -1.25, "RPBE": 0.16}}, "rise_from_the_clean_face_eV": {"rev-vdW-DF2": -0.12, "r²SCAN+rVV10": -0.02, "optB88-vdW": -0.16, "RPBE": -0.43, "range": "0.41 eV, 225% of their mean size (0.14 eV without RPBE)", "signs": "too near zero to tell"}, "in_rev-vdW-DF2": {"bonded": "Al to 2 Al; C to 1 Al", "bonded_on_the_clean_face": "Al to 2 Al and 2 Ni; C to 1 Al", "bonds_to_the_slab_Å": {"Al1–Al(l)": [2.73, 2.75], "C9–Al(l)": [2.08]}, "own_bonds_Å": {"Al1–C2": 1.99, "C2–C5": 1.54, "Al1–C9": 2.43, "C9–C12": 1.54, "Al1–C16": 1.99, "C16–C19": 1.54}, "bader_charge_e": -0.37, "bader_charges_e": {"Al1": 1.9, "C2": -0.65, "C5": 0.03, "C9": -0.79, "C12": 0.03, "C16": -0.63, "C19": 0.02}, "work_function_eV": {"the_layer_alone": 4.4, "with_it": 4.14}, "structure_Å": "Al1 0.00 0.00 4.66; C2 0.03 -1.86 5.36; H3 0.73 -2.49 4.78; H4 -0.97 -2.29 5.14; C5 0.32 -1.96 6.86; H6 -0.36 -1.33 7.46; H7 1.35 -1.66 7.10; H8 0.20 -3.00 7.23; C9 2.20 0.79 5.32; H10 1.57 0.29 6.08; H11 3.13 0.21 5.39; C12 2.42 2.25 5.76; H13 1.50 2.84 5.67; H14 2.75 2.30 6.81; H15 3.19 2.74 5.15; C16 -1.11 1.31 5.66; H17 -1.00 2.34 5.27; H18 -0.73 1.35 6.70; C19 -2.60 0.92 5.66; H20 -3.21 1.61 6.26; H21 -3.02 0.91 4.64; H22 -2.75 -0.10 6.07; Al(l) 2.20 0.76 3.24; Al(l) -0.20 0.64 1.99"}, "doubts": ["Some of these results are doubtful; see the notes after them."], "notes_on_the_results": {"doubts": ["In rev-vdW-DF2 4 of 5 starts of Al(C2H5)3* didn't stay as they were. The lowest of those became Al(C2H5)2* + C2H5*, 0.18 eV below the given state, which may be short-lived."]}, "run_times": ["a search for a fragment's layers with the learned potential PET-MAD (84 atoms): 852 s on 16 vCPUs (AMD EPYC).", "anneals by molecular dynamics, and relaxations with a learned potential, and not DFT (76 atoms): 113 s on one shared H100.", "relaxations with a learned potential, and not DFT, 2 runs (76 to 98 atoms): 1 to 19 s each on one shared H100.", "rev-vdW-DF2 relaxation of a slab in our DFT code, 10 runs (76 to 98 atoms): 21 to 558 s each on 16 vCPUs (AMD EPYC, Intel Xeon).", "rev-vdW-DF2 single point on a slab in our DFT code, with a search for lower electronic states, 4 runs (76 to 98 atoms): 25 to 753 s each on 16 vCPUs (AMD EPYC, Intel Xeon).", "a search for a fragment's poses with the learned potential PET-MAD (98 atoms): 2,566 s on 16 vCPUs (Intel Xeon).", "r²SCAN+rVV10 single point on a slab in our DFT code, with a search for lower electronic states, 2 runs (76 to 98 atoms): 108 to 127 s each on 16 vCPUs (AMD EPYC, Intel Xeon).", "optB88-vdW single point on a slab in our DFT code, with a search for lower electronic states, 2 runs (76 to 98 atoms): 31 to 165 s each on 16 vCPUs (AMD EPYC, Intel Xeon).", "RPBE single point on a slab in our DFT code, with a search for lower electronic states, 2 runs (76 to 98 atoms): 27 to 51 s each on 16 vCPUs (AMD EPYC, Intel Xeon).", "rev-vdW-DF2 force constants of an adsorbate by finite differences in our DFT code, 4 runs (98 atoms): 372 to 784 s each on 16 vCPUs (AMD EPYC, Intel Xeon)."]}